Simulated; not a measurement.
{"formula": "Y5CuAg4", "space_group": "P4/mmm", "property": "plasma frequency and Fermi velocity", "method": {"name": "r²SCAN", "program": "The DFT code and BoltzTraP2 26.3.1", "known_error": "In our tests on 28 metals, its plasma frequencies missed the measured ones by 13% in the median and were mostly too high, most of all in the magnets Fe and FeSn, at 1.7 and 2.6 times the measured."}, "notes": ["BoltzTraP2 interpolated the bands from 255 irreducible k-points. The sums over the Fermi surface are at 300 K, without spin–orbit coupling. The plasma frequency is Drude's, unscreened. All electrons are taken to have one mean free path λ, which isn't calculated. Correlations that make electrons heavier are left out."], "structure": {"cell": {"a": 3.59, "c": 18.023}, "sites": [["Y", "1a", 0, 0, 0], ["Y", "2g", 0, 0, 0.2033], ["Y", "2g", 0, 0, 0.4073], ["Cu", "1d", 0.5, 0.5, 0.5], ["Ag", "2h", 0.5, 0.5, 0.1017], ["Ag", "2h", 0.5, 0.5, 0.3046]], "relaxed_in": "r²SCAN", "starting_structure": "a calculated one from the Alexandria database"}, "values": {"plasma_frequency_eV": 4.68, "rms_fermi_velocity_1e5_m_per_s": 5.94, "resistivity_times_mean_free_path_1e-16_ohm_m2": 13.8, "lowest_plasma_frequency_eV": 4.31, "highest_plasma_frequency_eV": 4.86, "resistivity_times_mean_free_path_along_best_axis_1e-16_ohm_m2": 12.3, "resistivity_times_mean_free_path_along_worst_axis_1e-16_ohm_m2": 18.1}, "ground_state": {"method": "r²SCAN", "program": "dft", "energy_above_hull_meV_per_atom": 7, "magnetic_order": "none"}, "notes_on_the_results": {"notes": ["The plasma frequency is 4.86 eV in the ab plane and 4.31 along c, with a root mean square of 4.68. On their own k-mesh, these sums have 0.55 states per eV and atom at the Fermi level.", "The resistivity times λ is 12.3 × 10⁻¹⁶ Ω m² in the ab plane and 18.1 along c, with a harmonic mean of 13.8."]}, "run_times": {"this_property": ["r²SCAN single point with band energies (10 atoms, 256 k-points, bands at 45 k-points): 23 s on 4 vCPUs (AMD EPYC).", "r²SCAN single point with band energies, 4 runs (10 atoms, 256 k-points): from 10 s (bands at 108 k-points) to 23 s (bands at 320 k-points) on 16 vCPUs (AMD EPYC), summing to 69 s.", "BoltzTraP2, band interpolation and Boltzmann transport, 3 runs (10 atoms, 9 bands): from 6 s (108 irreducible k-points) to 7 s (255 irreducible k-points) on 4 vCPUs (AMD EPYC), summing to 20 s.", "Together these used 21 vCPU-minutes."]}}